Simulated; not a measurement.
{"formula": "Au5Zn3", "space_group": "Cmmm", "property": "relaxed structure and formation energy", "method": {"name": "r²SCAN", "program": "dft", "known_error": "On alloys and other crystals with few anions or none in our tests, it missed measured formation enthalpies by 0.05 eV per atom and volumes by 1.5% on average. Its competing phases and elements may have used any of our builds. Put on one zero, their energies agreed within 0.13 meV per atom in nine of ten, but about one magnetic run in fifty ended in another state."}, "notes": ["A learned potential took the relaxation's first steps, and DFT finished it. No distortion of lower symmetry was looked for, except any that an order of spins or orbitals brings, so the crystal may be unstable against one.", "The values with spin–orbit coupling rest on a further run, with no atom moved. All the others leave it out.", "The hull is built from a list of measured and predicted phases of these elements, in the same method. Most of those were relaxed by a learned potential and then loosely by DFT, which in a few left the potential's cell as it was.", "In our tests the cohesive energies of 22 transition metals missed by 0.4 eV per atom on average, and a compound carries its elements' errors in proportion.", "The states at the Fermi level are averaged over about 0.1 eV.", "A label such as Au1 counts that element's sites, in the structure's order.", "The formation energy is relative to fcc Au and hcp Zn."], "values": {"formation_energy_eV_per_atom": -0.181, "energy_above_hull_meV_per_atom": 11, "cohesive_energy_eV_per_atom": 2.87, "band_gap_eV": 0.0, "states_at_fermi_level_per_eV_per_atom": 0.25, "unenhanced_sommerfeld_coefficient_mJ_per_K2_per_mol_of_atoms": 0.58, "density_g_per_cm3": 15.14, "volume_Å3_per_atom": 16.19, "magnetic_order": "none", "formation_energy_with_spin_orbit_eV_per_atom": -0.19, "band_gap_with_spin_orbit_eV": 0.0, "states_at_fermi_level_with_spin_orbit_per_eV_per_atom": 0.25, "dimensions_of_bonding": 3, "is_polar": false, "nearest_neighbours_Å": {"Au–Zn": 2.61, "Au–Au": 2.78}, "neighbours": {"Au1": "8 Au (4 at 2.78 and 4 at 3.01 Å) and 4 Zn at 2.79 Å [cuboctahedron]", "Au2": "6 Au (2 at 2.78 and 4 at 2.98 Å) and 6 Zn (2 at 2.78 and 4 at 2.81 Å) [cuboctahedron]", "Au3": "6 Zn (2 at 2.61, 2 at 2.80 and 2 at 2.82 Å) and 7 Au (4 at 2.98, 2 at 3.01 and 1 at 3.06 Å)", "Zn1": "8 Au (4 at 2.61 and 4 at 2.78 Å) and 4 Zn at 3.15 Å [distorted cuboctahedron]", "Zn2": "10 Au at 2.79 to 2.82 Å and 2 Zn at 3.15 Å [cuboctahedron]"}, "lowest_mixture_of_other_formulas": [{"formula": "Au3Zn", "space_group": "Cmce", "share_of_atoms": 0.5, "formation_energy_eV_per_atom": -0.149, "structure_is_from": "the Materials Project"}, {"formula": "AuZn", "space_group": "P2_13", "share_of_atoms": 0.5, "formation_energy_eV_per_atom": -0.232, "structure_is_by_analogy": true}], "energy_above_that_mixture_meV_per_atom": 10}, "structure": {"cell": {"a": 7.362, "b": 8.349, "c": 4.216}, "sites": [["Au", "2a", 0, 0, 0], ["Au", "4e", 0.25, 0.25, 0], ["Au", "4h", 0.2919, 0, 0.5], ["Zn", "2b", 0.5, 0, 0], ["Zn", "4j", 0, 0.2194, 0.5]], "relaxed_in": "r²SCAN", "before_relaxation": {"source": "a calculated one from the Alexandria database", "space_group": "Cmmm", "cell": {"a": 7.459, "b": 8.283, "c": 4.353}, "sites": [["Au", "2a", 0, 0, 0], ["Au", "4e", 0.25, 0.25, 0], ["Au", "4h", 0.2929, 0, 0.5], ["Zn", "2b", 0.5, 0, 0], ["Zn", "4j", 0, 0.2164, 0.5]]}}, "notes_on_the_results": {"notes": ["The crystal lies 11 meV per atom above another structure of this formula, one from the Materials Project in space group Ibam. That structure has a formation energy of −0.192 eV per atom and 16.2 Å³ per atom, and is listed with 64 atoms in its primitive cell. On its own mesh of k-points, that structure's gap is zero in r²SCAN.", "The AuZn in the mixture lies 10 meV per atom below a measured form, which is in space group Pm-3m (COD 1510322).", "No lower state came from starting with parallel spins."]}, "run_times": {"relaxation_and_ground_state": ["The learned potential PET-MAD, first guess at the structure, which DFT may not use (8 atoms): 16 s on 4 vCPUs (AMD EPYC).", "r²SCAN single point, 5 runs (8 atoms): from 9 s (250 k-points, light settings) to 17 s (686 k-points) on 4 vCPUs (AMD EPYC), summing to 66 s.", "r²SCAN relaxation, 2 runs (8 atoms): 8 s (300 k-points, 6 steps) and 12 s (686 k-points, 5 steps) on 16 vCPUs (AMD EPYC).", "r²SCAN single point with band energies (8 atoms, 336 k-points, bands at 274 k-points): 13 s on 16 vCPUs (AMD EPYC).", "r²SCAN single point with density of states (8 atoms, 192 k-points, 1,536-point k-mesh for the density of states): 13 s on 16 vCPUs (AMD EPYC).", "r²SCAN+SOC single point with density of states (8 atoms, 192 k-points, 1,536-point k-mesh for the density of states): 34 s on 16 vCPUs (AMD EPYC).", "Together these used 27 vCPU-minutes."]}}